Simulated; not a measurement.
{"formula": "CuAlTe2", "space_group": "I-42d", "property": "doping limits", "method": {"name": "r²SCAN+rVV10 supercells of the charged native defects, at one k-point, corrected for their size, and set against HSE06's band edges", "program": "VASP 6.6.1, with our DFT code for the band edges and the permittivity, and pydefect 0.10.1 for the correction", "known_error": "Where two crystals' limits differed by 0.75 eV or more, the one with the lower value had reached the higher measured carrier density in 26 of 26 p-type pairs, mostly against three oxides, and 36 of 47 n-type ones, and in wide gaps the limits can be too hopeful by 0.7 eV or more."}, "notes": ["The limits are from vacancies of Cu, Al and Te; interstitial Cu, Al and Te; the antisites Te on Cu, Te on Al, Cu on Te, Al on Te, Al on Cu and Cu on Al. Net charges are in brackets, with any spin. With its electrons paired, each is taken at its usual charges, or, if it has none, at growing charges of both signs, up to one that is too great for it, and beyond 4 only as far as its ions' full charges lead. Unpaired electrons are tried where one of those states has a level for them. A listed state needn't be the defect's stable one anywhere in the gap, and at a high charge may include carriers that the host traps beside it. The supercell has 48 atoms, and its images lie 11.2 Å apart. There, at one mean-value k-point, away from Γ, VASP relaxed 57 defect structures with PBEsol, and then, with r²SCAN+rVV10, each defect's best at each charge that it held. A relaxation stops, often at its first step in the second functional, once it is predicted to gain under 4 meV more in the first or 8 meV in the second, and that gain is counted. One that runs out of steps may have up to 50 meV left. The size correction (after Kumagai and Oba) uses a static permittivity of 9.9 to 10.3 by axis.", "A limit is the Fermi level at which the first of these native defects costs nothing, and says nothing of whether a dopant dissolves or is shallow.", "The remaining notes are on the crystal's structure and ground state.", "r²SCAN+rVV10 puts Cu's and Ag's filled d levels too high, so such a compound's gap is typically 0.6 to 1.1 eV too narrow, and can close.", "With spin–orbit coupling a gap in r²SCAN+rVV10 is usually too narrow, so it needn't be nearer the real one than the gap without."], "values": {"host_band_gap_eV": 2.26, "p_type_limit_above_valence_band_eV": -0.32, "n_type_limit_below_conduction_band_eV": 1.45, "growth_for_these_limits": "the best for each doping"}, "structure": {"cell": {"a": 6.014, "c": 11.955}, "sites": [["Cu", "4a", 0, 0, 0], ["Al", "4b", 0, 0, 0.5], ["Te", "8d", 0.2408, 0.25, 0.125]], "relaxed_in": "r²SCAN+rVV10", "starting_structure": "a calculated one from the Materials Project"}, "ground_state": {"method": "r²SCAN+rVV10", "program": "our DFT code", "energy_above_hull_meV_per_atom": 0, "magnetic_order": "none"}, "notes_on_the_results": {"notes": ["Aligned by the mean electrostatic potential, HSE06's valence-band top lies 0.48 eV below r²SCAN+rVV10's, and its conduction-band bottom 0.07 eV above r²SCAN+rVV10's, whose gap is 1.71 eV with the supercell's settings. These values leave out spin–orbit coupling, which narrows the ground state's gap by 0.16 eV. The chemical potentials are bounded by the crystal's competing phases, calculated in our DFT code with r²SCAN+rVV10 at 0 K. Any lower form of its own formula is ignored.", "p-type limit: −0.32 eV, counted from the valence-band top into the gap, and so inside the band. Only with the Fermi level there would Al on Cu (2+) cost nothing. This is in the growth that favours p-type doping most, with chemical potentials, counted from the elements at 0 K, of −0.14 eV for Cu, −1.45 eV for Al and 0.00 eV for Te, in equilibrium with elemental Te and solid CuTe from the Materials Project.", "In that growth, with the Fermi level at the valence-band top, the formation energies, in the order in which the donors would pin it, are 0.64 eV for Al on Cu (2+), 0.72 eV for interstitial Cu (+), 2.55 eV for Te on Cu (3+), 2.58 eV for interstitial Al (3+), 1.05 eV for Te on Al (+), 2.42 eV for interstitial Al (2+, spin 1/2), 2.96 eV for the Te vacancy (2+), 1.84 eV for Te on Cu (+), 2.04 eV for Al on Cu (+, spin 1/2), 6.25 eV for Al on Te (3+), 5.52 eV for Al on Te (2+, spin 1/2), 2.90 eV for Cu on Te (+) and 4.81 eV for Al on Te (+, spin 1). Where a defect costs more at a greater charge, by these energies it never takes that charge with the Fermi level in the gap. Al on Cu (2+) has 4 Te at 2.63 Å, where Cu had 4 Te at 2.57 Å.", "n-type limit: 1.45 eV, counted from the conduction-band bottom into the gap. With the Fermi level there, the Cu vacancy (−) costs nothing. This is in the growth that favours n-type doping most, with chemical potentials, counted from the elements at 0 K, of 0.00 eV for Cu, −1.20 eV for Al and −0.19 eV for Te, in equilibrium with elemental Cu and solid Cu₇Te₄ from OQMD.", "In that growth, with the Fermi level at the conduction-band bottom, the formation energies, in the order in which the acceptors would pin it, are −1.45 eV for the Cu vacancy (−), −1.31 eV for Cu on Al (−, spin 1/2), −2.49 eV for Cu on Al (2−), −2.63 eV for the Al vacancy (3−), −1.26 eV for the Al vacancy (2−, spin 1/2), 0.92 eV for the Te vacancy (3−, spin 1/2), 0.97 eV for the Te vacancy (2−), 2.61 eV for Cu on Te (4−, spin 1/2), 2.20 eV for interstitial Te (3−, spin 1/2), 2.23 eV for Cu on Te (3−), 1.72 eV for interstitial Te (2−), 2.82 eV for Al on Te (3−), 1.93 eV for Cu on Te (2−, spin 1/2), 2.72 eV for Al on Te (2−, spin 1/2), 1.78 eV for the Te vacancy (−, spin 1/2), 2.01 eV for Cu on Te (−), 2.39 eV for interstitial Te (−, spin 1/2) and 3.25 eV for Al on Te (−, spin 1). Where a defect costs more at a greater charge, by these energies it never takes that charge with the Fermi level in the gap. Around the Cu vacancy (−), its 4 nearest Te (at first 2.57 Å away) move about 0.1 Å inwards.", "The Te vacancy (+), Te on Cu (2+), Te on Al (3+), Te on Al (2+), Cu on Te (3+), Cu on Te (2+), Al on Te (5+) and Al on Te (4+) are left out, since each doesn't hold that charge here, and takes electrons from the valence band or from distant atoms. Whether a defect holds a charge was tested only in PBEsol or r²SCAN, so a state that is left out might be held with the Fermi level between r²SCAN's band edge and HSE06's. The p-type limit lies beyond r²SCAN's own band edge, so such a state could pin the Fermi level sooner. A hole or an electron in a wide orbital that is made of a band's own states is taken to move with that band's edge from r²SCAN to HSE06. The formation energies above include that change, which is 0.48 eV for Al on Te (+, spin 1), 1.92 eV for Al on Te (3+), 1.44 eV for Al on Te (2+, spin 1/2) and 0.48 eV for the Al vacancy (2−, spin 1/2)."]}, "run_times": {"this_property": ["Our DFT code, r²SCAN single point, 2 runs (8 atoms): 8 s (75 k-points) and 12 s (200 k-points) on 4 vCPUs (AMD EPYC).", "Our DFT code, r²SCAN single point with band energies, 3 runs (8 atoms): from 6 s (5×5×5 k-mesh, bands at 4 k-points) to 10 s (75 k-points, bands at 49 k-points) on 4 vCPUs (AMD EPYC), summing to 23 s.", "Our DFT code, HSE06 single point with band energies (8 atoms, 75 k-points, bands at 4 k-points): 73 s on 16 vCPUs (AMD EPYC).", "Our DFT code, r²SCAN DFPT Γ-point phonons, permittivity and Born charges with their ground state (8 atoms, 75 k-points, 7×7×7 k-mesh for the density and further k-points of its own for the field's response): 46 s on 16 vCPUs (AMD EPYC).", "pydefect, finite-size charge corrections, 91 runs: 2 to 4 s each on 4 vCPUs, summing to 3.9 min.", "Its runs, timed or not, include those on the perfect crystal, and any on an element, but not those behind its hull of competing phases."]}}